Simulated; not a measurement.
{"formula": "Ti2CO", "space_group": "R3m", "property": "surface energy and work function", "of": {"face": "(0 0 0 1)", "terminations": ["half a plane of O, with Ti at 1.40 Å beneath it as cut", "half a plane of O, with Ti at 1.49 Å beneath it as cut"]}, "method": {"name": "r²SCAN on a slab", "program": "dft", "known_error": "In our r²SCAN tests, work functions were 0.2 eV too low on average and up to 0.7 (37 faces of 16 crystals), and five elements' mean surface energies within 21% of measurement; compounds' are untested."}, "notes": ["The surface stress is rough: in our test on one face of a metal, it went from 0.8 to 1.9 N/m with the mesh and the thickness.", "The cut leaves half of one plane on each side, and a face that ends in a whole plane can have very different values.", "The cut breaks 39.1 Ti–O (2.21 to 2.27 Å) and 13.0 Ti–Ti (2.89 Å) bonds per nm², for the two new faces together.", "The slab's two sides differ, so its energy and stress are their means, and any pair of numbers is in the order of the terminations.", "The slab is bare and stoichiometric. A learned potential (PET-OMat) chose its cut and starting positions, from which r²SCAN relaxed it, with its middle held. A reconstruction may have been missed, and no other thickness was tried."], "caution": "The crystal's structure or ground state is in some doubt; see the notes after the results.", "structure": {"cell": {"a": 2.975, "c": 15.716}, "sites": [["Ti", "3a", 0, 0, 0], ["Ti", "3a", 0, 0, 0.1836], ["C", "3a", 0, 0, 0.5892], ["O", "3a", 0, 0, 0.7614]], "relaxed_in": "r²SCAN", "starting_structure": "a calculated one from the Alexandria database", "slab": {"atoms": 24, "thickness_A": 15.7, "surface_cell": {"a": 2.98, "b": 5.15, "gamma": 90.0}}}, "values": {"mean_surface_energy_J_per_m2": 1.93, "work_function_eV": [4.71, 4.85], "mean_tensile_surface_stress_averaged_over_directions_N_per_m": -1.4, "outer_atoms_move_out_from_slab_middle_A": [{"O": -0.27}, {"O": -0.34}]}, "ground_state": {"method": "r²SCAN", "program": "dft", "energy_above_hull_meV_per_atom": 54, "magnetic_order": "none"}, "notes_on_the_results": {"notes": ["Another cut of this face gives 2.26 J/m², as the mean of its two sides.", "The remaining notes are on the crystal's structure and ground state.", "The crystal lies 54 meV per atom above another structure of this formula, one from our own calculations in space group R-3m.", "The ground state's bands, in r²SCAN, touch or overlap only slightly, and that functional can close a real gap."]}, "run_times": {"this_property": ["The learned potential PET-OMat, first guess at the structure, which DFT may not use (4 atoms): 7 s on 4 vCPUs (AMD EPYC).", "The learned potential PET-OMat, screening and relaxations of candidate slabs, 3 runs (at most 112 atoms): from 26 s (1 face) to 1.7 min (12 faces) on 16 vCPUs, summing to 2.8 min.", "r²SCAN relaxation in a fixed cell, 4 runs (cell with vacuum): from 11 s (12 atoms, 169 k-points, 4 steps) to 3.0 min (28 atoms, 78 k-points, 5 steps) on 16 vCPUs, summing to 5.7 min.", "r²SCAN single point, 4 runs: from 40 s (8 atoms, 2,717 k-points) to 1.7 min (24 atoms, 190 k-points, cell with vacuum) on 16 vCPUs (Intel Xeon), summing to 4.8 min.", "r²SCAN single point, 4 runs: from 41 s (12 atoms, 361 k-points, cell with vacuum) to 2.0 min (4 atoms, 4,940 k-points) on 4 vCPUs (Intel Xeon), summing to 5.2 min.", "Together these used 3.9 vCPU-hours.", "These runs were for 4 cuts of its faces together."]}}